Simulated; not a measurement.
{"formula": "Fr2HgPoS", "space_group": "P2_1/m", "property": "Bader charges", "method": {"name": "r²SCAN+rVV10, with Bader's analysis of the density", "program": "our DFT code", "known_error": "In our tests on over 100 crystals, our DFT code's and VASP's mean charges of an element differed by 0.01 e in the median, and by about 0.3 e at most, in perchlorates, where our DFT code's match a calculation with all the electrons."}, "notes": ["A Bader charge is not an oxidation state: in a salt it's usually smaller, and in an alloy it also counts how the atoms share the space.", "Our own script averages the atoms' charges, and gives any maximum of the density on a bond between two like atoms of a non-metal or metalloid to those atoms.", "The values leave out spin–orbit coupling.", "The remaining notes are on the crystal's structure and ground state.", "Nearly all the compounds of Fr and Po from which the hull is built are copies of like elements' compounds, so a missing competing phase is likelier than usual.", "The ground state's two gaps alone don't show whether spin–orbit coupling has inverted the bands.", "Without spin–orbit coupling, the gap in r²SCAN+rVV10 of a compound of Pb, Bi or Po can be far wider than the real one, as it is in PbTe and Bi₂Te₃.", "With spin–orbit coupling a gap in r²SCAN+rVV10 is usually too narrow, unless the bands are inverted, so it needn't be nearer the real one than the gap without."], "values": {"mean_charges_e": {"Fr": 0.78, "Hg": 0.09, "Po": -0.6, "S": -1.05}, "mean_basin_volumes_Å3": {"Fr": 47.2, "Hg": 32.8, "Po": 57.5, "S": 37.1}}, "structure": {"cell": {"a": 8.486, "b": 4.81, "c": 11.479, "beta": 106.53}, "sites": [["Fr", "2e", 0.1781, 0.25, 0.3923], ["Fr", "2e", 0.2353, 0.25, 0.9702], ["Hg", "2e", 0.5304, 0.25, 0.742], ["Po", "2e", 0.6706, 0.25, 0.3058], ["S", "2e", 0.826, 0.25, 0.825]], "relaxed_in": "r²SCAN+rVV10", "starting_structure": "a guess, made by putting other elements into another crystal's structure, with its cell estimated from like compounds, by learned potentials and a fit to DFT's volumes"}, "ground_state": {"method": "r²SCAN+rVV10", "program": "our DFT code", "energy_above_hull_meV_per_atom": 0, "magnetic_order": "none"}, "run_times": {"this_property": ["Our DFT code, r²SCAN+rVV10 single point with Bader charges (10 atoms, 96 k-points): 10 s on 16 vCPUs (AMD EPYC)."]}}